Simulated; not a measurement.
{"formula": "SiC", "space_group": "P6_3mc", "property": "surface energy and band edges", "of": {"face": "(1 0 -1 0)", "termination": "SiC, with SiC at 0.89 Å beneath it as cut"}, "method": {"name": "r²SCAN on a slab", "program": "dft", "known_error": "In our r²SCAN tests on ten faces, ionisation energies were 0.8 eV too low on average and up to 1.7 (MgO and ZnO), and seven faces' affinities 0.4 eV off on average and up to 1.2; the surface energy is untested."}, "notes": ["The band edges are the crystal's own, and leave out the face's states in the gap.", "The cut breaks 17.2 Si–C (1.88 to 1.89 Å) bonds per nm², for the two new faces together.", "The slab is bare and stoichiometric. A learned potential (PET-OMat) chose its cut and starting positions, from which r²SCAN relaxed it, with its middle held. A reconstruction may have been missed.", "The remaining notes are on the crystal's structure and ground state.", "The gap in r²SCAN is typically 20 to 30% too narrow, by our tests."], "caution": "Some of these results are doubtful; see the notes after them.", "values": {"surface_energy_J_per_m2": 3.34, "ionisation_energy_eV": 5.91, "electron_affinity_eV": 3.52, "gap_at_face_eV": 0.12, "filled_surface_states_above_valence_top_eV": 1.09, "empty_surface_states_below_conduction_bottom_eV": 1.18, "tensile_surface_stress_averaged_over_directions_N_per_m": -1.4, "outer_atoms_move_out_from_slab_middle_A": {"Si": -0.22, "C": {"least": -0.17, "greatest": -0.04}}}, "measured": ["Measured on SiC (6H, P63mc): electron affinity 3.8 eV.", "Measured on SiC (6H, P63mc): electron affinity 3.7 eV (300 K).", "Measured on SiC (6H, P63mc): electron affinity 3.3 eV.", "Measured on SiC (cubic, F-43m): ionisation energy 7 eV (photoemission threshold).", "Measured on SiC (phase not stated): ionisation energy 6.46 eV (p-type; sum of electron affinity and band gap).", "Measured on SiC (phase not stated): mean surface energy 2.8 J/m² (ceramic)."], "structure": {"cell": {"a": 3.079, "c": 15.106}, "sites": [["Si", "2a", 0, 0, 0], ["Si", "2b", "1/3", "2/3", 0.1668], ["Si", "2b", "1/3", "2/3", 0.8333], ["C", "2a", 0, 0, 0.3746], ["C", "2b", "1/3", "2/3", 0.0418], ["C", "2b", "1/3", "2/3", 0.7083]], "relaxed_in": "r²SCAN", "starting_structure": "a measured one from the Crystallography Open Database", "slab": {"atoms": 144, "thickness_A": 16.0, "surface_cell": {"a": 6.16, "b": 15.11, "gamma": 90.0}}}, "ground_state": {"method": "r²SCAN", "program": "dft", "energy_above_hull_meV_per_atom": 0, "magnetic_order": "none"}, "notes_on_the_results": {"notes": ["Relaxing forms new C–C bonds of 1.50 Å, and doubles the face's cell.", "Those states suggest that broken Si–C bonds are left dangling, and a face that rebonds can have a far lower energy and other band edges.", "A calculation of the band edges in HSE06 failed.", "Another cut of this face gives 3.64 J/m².", "The remaining notes are on the crystal's structure and ground state.", "One structure of this formula that might lie lower, SiC (a second form in space group R3m, with 98 atoms in its primitive cell), went uncalculated, so the energy above the hull may be too low."]}, "run_times": {"this_property": ["The learned potential PET-OMat, screening and relaxations of candidate slabs, 5 runs: from 42 s (at most 128 atoms, 1 face) to 7.5 min (at most 128 atoms, 12 faces) on 16 vCPUs, summing to 14 min.", "r²SCAN relaxation in a fixed cell, 8 runs (cell with vacuum): from 1.7 min (84 atoms, 8 k-points, 4 steps) to 12 min (144 atoms, 18 k-points, 4 steps) on 16 vCPUs, summing to 44 min.", "r²SCAN single point, 16 runs: from 12 s (24 atoms, 324 k-points, cell with vacuum) to 23 min (144 atoms, 36 k-points, cell with vacuum) on 16 vCPUs, summing to 54 min.", "r²SCAN single point, 7 runs: from 3 s (12 atoms, 98 k-points) to 36 s (24 atoms, 80 k-points) on 4 vCPUs (AMD EPYC), summing to 2.3 min.", "r²SCAN single point with band energies, 2 runs (cell with vacuum): 5.0 min (132 atoms, 12 k-points, bands at 18 k-points) and 12 min (144 atoms, 36 k-points, bands at 14 k-points) on 16 vCPUs (AMD EPYC).", "r²SCAN single point with band energies, 2 runs (12 atoms, bands at 1 k-point): 4 s (128 k-points) and 4 s (98 k-points) on 4 vCPUs (AMD EPYC).", "HSE06 single point, 3 runs: from 20 s (12 atoms, 128 k-points) to 31 min (84 atoms, 8 k-points, cell with vacuum) on 16 vCPUs, summing to 38 min.", "HSE06 single point, unfinished (96 atoms, 8 k-points, cell with vacuum): 5.0 h on 16 vCPUs (AMD EPYC).", "Together these used 125 vCPU-hours.", "These runs were for 6 cuts of its faces together."]}}